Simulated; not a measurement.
{"formula": "SrInGaF6", "space_group": "P312", "property": "relaxed structure and formation energy", "method": {"name": "r²SCAN", "program": "dft", "known_error": "On oxides and halides in our tests, it missed measured formation enthalpies by 0.07 eV per atom and volumes by 1% on average. Its competing phases and elements may have used any of our builds. Put on one zero, their energies agreed within 0.13 meV per atom in nine of ten, but about one magnetic run in fifty ended in another state."}, "notes": ["A learned potential took the relaxation's first steps, and DFT finished it. No distortion of lower symmetry was looked for, except any that an order of spins or orbitals brings, so the crystal may be unstable against one.", "The hull is built from a list of measured and predicted phases of these elements, in the same method. Most of those were relaxed by a learned potential and then loosely by DFT, which in a few left the potential's cell as it was.", "Our list of phases has no other structure of this formula, so none was compared.", "The gap of a halide in r²SCAN is typically 25 to 35% too narrow, by our tests."], "caution": "Some of these results are doubtful; see the notes after them.", "structure": {"cell": {"a": 5.924, "c": 5.395}, "sites": [["Sr", "1a", 0, 0, 0], ["In", "1d", "1/3", "2/3", 0.5], ["Ga", "1e", "2/3", "1/3", 0], ["F", "6l", 0.3961, 0.0721, 0.8014]], "relaxed_in": "r²SCAN", "before_relaxation": {"source": "a calculated one from the Alexandria database", "space_group": "P312", "cell": {"a": 5.995, "c": 5.488}, "sites": [["Sr", "1a", 0, 0, 0], ["In", "1d", "1/3", "2/3", 0.5], ["Ga", "1e", "2/3", "1/3", 0], ["F", "6l", 0.3937, 0.0707, 0.8018]]}}, "values": {"formation_energy_eV_per_atom": -3.034, "energy_above_hull_meV_per_atom": 114, "cohesive_energy_eV_per_atom": 4.4, "band_gap_eV": 4.07, "gap_is_direct": false, "least_direct_gap_eV": 4.24, "density_g_per_cm3": 3.91, "volume_Å3_per_atom": 18.22, "magnetic_order": "none", "dimensions_of_bonding": 3, "is_polar": false, "nearest_neighbours_Å": {"Ga–F": 1.91, "Sr–F": 2.42, "In–F": 2.77}, "neighbours": {"Sr": "6 F at 2.42 Å", "In": "6 F at 2.77 Å [InF₆ octahedron, angles 83 to 101°]", "Ga": "6 F at 1.91 Å [GaF₆ octahedron]", "F": "1 Ga at 1.91 Å, 1 Sr at 2.42 Å and 1 In at 2.77 Å"}, "shortest_distances_of_other_pairs_Å": {"Sr–Ga": 3.42}, "lowest_mixture_of_other_formulas": [{"formula": "SrGaF5", "space_group": "P2_1/c", "share_of_atoms": 0.778, "formation_energy_eV_per_atom": -3.512, "structure_is_by_analogy": true}, {"formula": "InF2", "space_group": "C2/c", "share_of_atoms": 0.167, "formation_energy_eV_per_atom": -2.498, "structure_is_from": "Alexandria"}, {"formula": "In", "share_of_atoms": 0.056}], "energy_above_that_mixture_meV_per_atom": 114}, "notes_on_the_results": {"notes": ["In a separate calculation of its elastic constants at 0 K, a strain lowered the structure's energy, so it came out mechanically unstable. These values are for it undistorted.", "Through its 6 F, Sr shares edges with 3 Ga, and corners with 6 In. Through its 6 F, In shares corners with 6 Sr and 6 Ga. Through its 6 F, Ga shares edges with 3 Sr, and corners with 6 In.", "The formation energy is relative to fcc Sr (ferromagnetic in r²SCAN, unlike the real metal; the moments lower that metal by about 8 meV per Sr atom), tetragonal In, α-Ga and F₂ molecules.", "No moments survive from a start with parallel spins.", "The band gap is indirect, from a point near k = (0.33, 0.33, 0.24) to A. The least direct gap lies at A. Here k is in the reciprocal axes of the conventional cell."]}, "run_times": {"relaxation_and_ground_state": ["The learned potential PET-MAD, first guess at the structure, which DFT may not use (9 atoms): 13 s on 4 vCPUs (AMD EPYC).", "r²SCAN single point (9 atoms, 80 k-points, spin-polarised): 15 s on 4 vCPUs (AMD EPYC).", "r²SCAN relaxation (9 atoms, 80 k-points, 8 steps): 18 s on 4 vCPUs (AMD EPYC).", "r²SCAN relaxation (9 atoms, 7×7×7 k-mesh, 2 steps): 8 s on 16 vCPUs (AMD EPYC).", "r²SCAN single point with band energies, 3 runs (9 atoms, 80 k-points): from 10 s (bands at 15 k-points) to 17 s (bands at 68 k-points) on 4 vCPUs (AMD EPYC), summing to 38 s.", "Together these used 7.7 vCPU-minutes."]}}